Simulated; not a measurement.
{"material": "amorphous Hf₀.₉Y₀.₁O₁.₉₅ on 4H-SiC", "family": "amorphous insulators on GaN and silicon carbide", "design": {"channel": "4H-SiC", "host": "Hf", "guest": "Y", "share": 0.1, "nitrogen": 0}, "what": "one periodic stack of amorphous Hf₀.₉Y₀.₁O₁.₉₅ and 4H-SiC(0001), with two interfaces", "formula": "Hf32Y4C120H24O82Si120", "method": "Quenched from the melt with the learned potential PET-MAD, and partly relaxed in r²SCAN with the channel's inner planes held. The barriers use this stack's line-up, HSE06 edges for the channel, and dielectric-dependent PBE0 edges for the vibrating glass. The channel is two mirrored halves, whose backs are capped with hydrogen and face each other across a gap.", "check_against_measurements": {"summary": "Barriers for holes were compared with 18 photoemission values from three groups, mostly of simple oxides on GaN. A change of insulator within one group's values was 0.63 eV off, against 1.03 eV for predicting no change, but among the metal oxides alone it was hardly better than predicting no change. Barriers for electrons failed the same check (1.6 eV off, no better than no change), and oxynitrides, the interface's own dipole and the other properties are unchecked.", "properties": {"barrier for holes": {"bar": "missed, with an error in a change of 0.63 eV, where 0.5 was allowed and predicting no change gives 1.03", "least_change_taken_as_resolved": "0.65 eV"}}, "failed": {"barrier for electrons": "an error in a change of 1.63 eV, against a bar of 0.50 and 1.60 for predicting no change"}}, "known_limit": "Against 12 measured cases on GaN and SiC, ten of this method's conduction edges were within about 0.8 eV, as often high as low. MgO's was about 3 eV too low, and that of an oxide of Al and Ti 1.5 eV too high. So a change in the barrier for electrons between insulators was no better than predicting none.", "caveats": ["By our own rule, a cell is partly crystallised if its cations' strongest Bragg peak is over half a perfect crystal's. Glassy ones have 0.15 to 0.4 of it, and some lie between.", "The hybrid's gaps of these glasses can miss those of real films by about 2 eV either way. Silica's is 9.9 eV against a measured 8.9 (Afanas'ev and Stesmans, 2000), and MgO's barriers on GaN are 2.3 eV for holes and 0.1 for electrons, against a measured 1.2 and 2.8 (Supardan and colleagues, 2019)."], "against_photoemission": "This very pair wasn't compared. In the check's HfO₂ on 4H-SiC, the insulator's conduction edge over the channel's valence edge is 0.23 eV above one group's measured value, and the barrier for holes is 0.57 eV above one group's measured value. This design may miss by another amount.", "quench_ps": 13.8, "partly_crystallised": false, "strongest_bragg_peak_of_the_cations": 0.27, "barriers_ev": {"electrons": 1.041, "holes": 1.996}, "r2scan_gap_at_one_k_point_ev": 2.785, "largest_force_left_ev_angstrom": 0.066, "structure_from_learned_potential": {"lattice_angstrom": [[9.228, 5.328, 0.0], [-9.228, 5.328, 0.0], [0.0, 0.0, 46.656]], "sites_fractional": [["Si", 0.0017, 0.5045, 0.5879], ["Si", 0.1646, 0.836, 0.587], ["Si", 0.9982, 0.0029, 0.588], ["Si", 0.1674, 0.3331, 0.5881], ["Si", 0.3301, 0.6659, 0.5872], ["Si", 0.3303, 0.1703, 0.5858], ["Si", 0.4993, 0.5036, 0.5875], ["Si", 0.6632, 0.8363, 0.5878], ["Si", 0.4968, 0.006, 0.5865], ["Si", 0.6657, 0.335, 0.5864], ["Si", 0.8278, 0.668, 0.5889], ["Si", 0.8269, 0.1652, 0.588], ["C", 0.1658, 0.6687, 0.5739], ["C", 0.3302, 0.0029, 0.5734], ["C", 0.1638, 0.1678, 0.5732], ["C", 0.3314, 0.5006, 0.574], ["C", 0.4958, 0.8355, 0.5745], ["C", 0.4997, 0.3365, 0.5738], ["C", 0.6642, 0.67, 0.5741], ["C", 0.831, 0.0014, 0.5745], ["C", 0.665, 0.1687, 0.573], ["C", 0.8335, 0.5029, 0.5746], ["C", 0.9963, 0.8342, 0.575], ["C", 0.9984, 0.3337, 0.5756], ["Si", 0.1664, 0.6667, 0.5334], ["Si", 0.3327, 0.0004, 0.5331], ["Si", 0.1659, 0.1669, 0.5332], ["Si", 0.333, 0.5, 0.5335], ["Si", 0.4992, 0.8335, 0.5336], ["Si", 0.5001, 0.3341, 0.5333], ["Si", 0.6664, 0.6674, 0.5337], ["Si", 0.833, 0.0002, 0.5337], ["Si", 0.6666, 0.167, 0.533], ["Si", 0.8336, 0.5008, 0.5338], ["Si", 0.9989, 0.8333, 0.5339], ["Si", 0.9996, 0.3332, 0.5341], ["C", 0.1667, 0.5, 0.52], ["C", 0.3333, 0.8333, 0.52], ["C", 0.1667, 1.0, 0.52], ["C", 0.3333, 0.3333, 0.52], ["C", 0.5, 0.6667, 0.52], ["C", 0.5, 0.1667, 0.52], ["C", 0.6667, 0.5, 0.52], ["C", 0.8333, 0.8333, 0.52], ["C", 0.6667, 1.0, 0.52], ["C", 0.8333, 0.3333, 0.52], ["C", 0.0, 0.6667, 0.52], ["C", 0.0, 0.1667, 0.52], ["Si", 0.1667, 0.5, 0.4794], ["Si", 0.3333, 0.8333, 0.4794], ["Si", 0.1667, 1.0, 0.4794], ["Si", 0.3333, 0.3333, 0.4794], ["Si", 0.5, 0.6667, 0.4794], ["Si", 0.5, 0.1667, 0.4794], ["Si", 0.6667, 0.5, 0.4794], ["Si", 0.8333, 0.8333, 0.4794], ["Si", 0.6667, 1.0, 0.4794], ["Si", 0.8333, 0.3333, 0.4794], ["Si", 0.0, 0.6667, 0.4794], ["Si", 0.0, 0.1667, 0.4794], ["C", 0.1667, 0.6667, 0.4659], ["C", 0.3333, 0.0, 0.4659], ["C", 0.1667, 0.1667, 0.4659], ["C", 0.3333, 0.5, 0.4659], ["C", 0.5, 0.8333, 0.4659], ["C", 0.5, 0.3333, 0.4659], ["C", 0.6667, 0.6667, 0.4659], ["C", 0.8333, 0.0, 0.4659], ["C", 0.6667, 0.1667, 0.4659], ["C", 0.8333, 0.5, 0.4659], ["C", 0.0, 0.8333, 0.4659], ["C", 0.0, 0.3333, 0.4659], ["Si", 0.1667, 0.6667, 0.4255], ["Si", 0.3333, 0.0, 0.4255], ["Si", 0.1667, 0.1667, 0.4255], ["Si", 0.3333, 0.5, 0.4255], ["Si", 0.5, 0.8333, 0.4255], ["Si", 0.5, 0.3333, 0.4255], ["Si", 0.6667, 0.6667, 0.4255], ["Si", 0.8333, 0.0, 0.4255], ["Si", 0.6667, 0.1667, 0.4255], ["Si", 0.8333, 0.5, 0.4255], ["Si", 0.0, 0.8333, 0.4255], ["Si", 0.0, 0.3333, 0.4255], ["C", 1.0, 0.5, 0.4121], ["C", 0.1667, 0.8333, 0.4121], ["C", 0.0, 0.0, 0.4121], ["C", 0.1667, 0.3333, 0.4121], ["C", 0.3333, 0.6667, 0.4121], ["C", 0.3333, 0.1667, 0.4121], ["C", 0.5, 0.5, 0.4121], ["C", 0.6667, 0.8333, 0.4121], ["C", 0.5, 1.0, 0.4121], ["C", 0.6667, 0.3333, 0.4121], ["C", 0.8333, 0.6667, 0.4121], ["C", 0.8333, 0.1667, 0.4121], ["Si", 1.0, 0.5, 0.3715], ["Si", 0.1667, 0.8333, 0.3715], ["Si", 0.0, 0.0, 0.3715], ["Si", 0.1667, 0.3333, 0.3715], ["Si", 0.3333, 0.6667, 0.3715], ["Si", 0.3333, 0.1667, 0.3715], ["Si", 0.5, 0.5, 0.3715], ["Si", 0.6667, 0.8333, 0.3715], ["Si", 0.5, 1.0, 0.3715], ["Si", 0.6667, 0.3333, 0.3715], ["Si", 0.8333, 0.6667, 0.3715], ["Si", 0.8333, 0.1667, 0.3715], ["C", 0.1667, 0.6667, 0.358], ["C", 0.3333, 0.0, 0.358], ["C", 0.1667, 0.1667, 0.358], ["C", 0.3333, 0.5, 0.358], ["C", 0.5, 0.8333, 0.358], ["C", 0.5, 0.3333, 0.358], ["C", 0.6667, 0.6667, 0.358], ["C", 0.8333, 0.0, 0.358], ["C", 0.6667, 0.1667, 0.358], ["C", 0.8333, 0.5, 0.358], ["C", 0.0, 0.8333, 0.358], ["C", 0.0, 0.3333, 0.358], ["H", 0.1667, 0.6667, 0.3351], ["H", 0.3333, 0.0, 0.3351], ["H", 0.1667, 0.1667, 0.3351], ["H", 0.3333, 0.5, 0.3351], ["H", 0.5, 0.8333, 0.3351], ["H", 0.5, 0.3333, 0.3351], ["H", 0.6667, 0.6667, 0.3351], ["H", 0.8333, 0.0, 0.3351], ["H", 0.6667, 0.1667, 0.3351], ["H", 0.8333, 0.5, 0.3351], ["H", 0.0, 0.8333, 0.3351], ["H", 0.0, 0.3333, 0.3351], ["Si", 0.9991, 0.5049, 0.0003], ["Si", 0.1646, 0.8357, 0.9991], ["Si", 0.9994, 0.0028, 0.9998], ["Si", 0.166, 0.3375, 0.0013], ["Si", 0.3311, 0.6693, 0.9999], ["Si", 0.3341, 0.169, 0.9999], ["Si", 0.4996, 0.5052, 0.9991], ["Si", 0.6635, 0.8321, 0.9997], ["Si", 0.4994, 0.9982, 1.0], ["Si", 0.6638, 0.3335, 0.9983], ["Si", 0.8316, 0.6703, 0.9988], ["Si", 0.8305, 0.1676, 0.0003], ["C", 0.1655, 0.67, 0.0134], ["C", 0.3331, 0.0012, 0.0127], ["C", 0.1665, 0.1698, 0.0135], ["C", 0.3324, 0.5024, 0.0135], ["C", 0.4988, 0.8328, 0.0138], ["C", 0.5, 0.3371, 0.0124], ["C", 0.6658, 0.6685, 0.0133], ["C", 0.8308, 0.0009, 0.0128], ["C", 0.6652, 0.1683, 0.0131], ["C", 0.8303, 0.5018, 0.0123], ["C", 0.9986, 0.8354, 0.013], ["C", 0.9975, 0.3348, 0.0132], ["Si", 0.1666, 0.6676, 0.0539], ["Si", 0.3332, 0.0, 0.0536], ["Si", 0.1668, 0.1672, 0.054], ["Si", 0.3335, 0.5004, 0.054], ["Si", 0.4998, 0.833, 0.054], ["Si", 0.5003, 0.3343, 0.0534], ["Si", 0.6665, 0.6669, 0.0538], ["Si", 0.8327, 0.9999, 0.0538], ["Si", 0.6664, 0.1671, 0.0538], ["Si", 0.8324, 0.5004, 0.0534], ["Si", 0.9997, 0.8335, 0.0536], ["Si", 0.9994, 0.3334, 0.0541], ["C", 0.1667, 0.5, 0.0673], ["C", 0.3333, 0.8333, 0.0673], ["C", 0.1667, 1.0, 0.0673], ["C", 0.3333, 0.3333, 0.0673], ["C", 0.5, 0.6667, 0.0673], ["C", 0.5, 0.1667, 0.0673], ["C", 0.6667, 0.5, 0.0673], ["C", 0.8333, 0.8333, 0.0673], ["C", 0.6667, 1.0, 0.0673], ["C", 0.8333, 0.3333, 0.0673], ["C", 0.0, 0.6667, 0.0673], ["C", 0.0, 0.1667, 0.0673], ["Si", 0.1667, 0.5, 0.1079], ["Si", 0.3333, 0.8333, 0.1079], ["Si", 0.1667, 1.0, 0.1079], ["Si", 0.3333, 0.3333, 0.1079], ["Si", 0.5, 0.6667, 0.1079], ["Si", 0.5, 0.1667, 0.1079], ["Si", 0.6667, 0.5, 0.1079], ["Si", 0.8333, 0.8333, 0.1079], ["Si", 0.6667, 1.0, 0.1079], ["Si", 0.8333, 0.3333, 0.1079], ["Si", 0.0, 0.6667, 0.1079], ["Si", 0.0, 0.1667, 0.1079], ["C", 0.1667, 0.6667, 0.1215], ["C", 0.3333, 0.0, 0.1215], ["C", 0.1667, 0.1667, 0.1215], ["C", 0.3333, 0.5, 0.1215], ["C", 0.5, 0.8333, 0.1215], ["C", 0.5, 0.3333, 0.1215], ["C", 0.6667, 0.6667, 0.1215], ["C", 0.8333, 0.0, 0.1215], ["C", 0.6667, 0.1667, 0.1215], ["C", 0.8333, 0.5, 0.1215], ["C", 0.0, 0.8333, 0.1215], ["C", 0.0, 0.3333, 0.1215], ["Si", 0.1667, 0.6667, 0.1619], ["Si", 0.3333, 0.0, 0.1619], ["Si", 0.1667, 0.1667, 0.1619], ["Si", 0.3333, 0.5, 0.1619], ["Si", 0.5, 0.8333, 0.1619], ["Si", 0.5, 0.3333, 0.1619], ["Si", 0.6667, 0.6667, 0.1619], ["Si", 0.8333, 0.0, 0.1619], ["Si", 0.6667, 0.1667, 0.1619], ["Si", 0.8333, 0.5, 0.1619], ["Si", 0.0, 0.8333, 0.1619], ["Si", 0.0, 0.3333, 0.1619], ["C", 1.0, 0.5, 0.1753], ["C", 0.1667, 0.8333, 0.1753], ["C", 0.0, 0.0, 0.1753], ["C", 0.1667, 0.3333, 0.1753], ["C", 0.3333, 0.6667, 0.1753], ["C", 0.3333, 0.1667, 0.1753], ["C", 0.5, 0.5, 0.1753], ["C", 0.6667, 0.8333, 0.1753], ["C", 0.5, 1.0, 0.1753], ["C", 0.6667, 0.3333, 0.1753], ["C", 0.8333, 0.6667, 0.1753], ["C", 0.8333, 0.1667, 0.1753], ["Si", 1.0, 0.5, 0.2159], ["Si", 0.1667, 0.8333, 0.2159], ["Si", 0.0, 0.0, 0.2159], ["Si", 0.1667, 0.3333, 0.2159], ["Si", 0.3333, 0.6667, 0.2159], ["Si", 0.3333, 0.1667, 0.2159], ["Si", 0.5, 0.5, 0.2159], ["Si", 0.6667, 0.8333, 0.2159], ["Si", 0.5, 1.0, 0.2159], ["Si", 0.6667, 0.3333, 0.2159], ["Si", 0.8333, 0.6667, 0.2159], ["Si", 0.8333, 0.1667, 0.2159], ["C", 0.1667, 0.6667, 0.2294], ["C", 0.3333, 0.0, 0.2294], ["C", 0.1667, 0.1667, 0.2294], ["C", 0.3333, 0.5, 0.2294], ["C", 0.5, 0.8333, 0.2294], ["C", 0.5, 0.3333, 0.2294], ["C", 0.6667, 0.6667, 0.2294], ["C", 0.8333, 0.0, 0.2294], ["C", 0.6667, 0.1667, 0.2294], ["C", 0.8333, 0.5, 0.2294], ["C", 0.0, 0.8333, 0.2294], ["C", 0.0, 0.3333, 0.2294], ["H", 0.1667, 0.6667, 0.2523], ["H", 0.3333, 0.0, 0.2523], ["H", 0.1667, 0.1667, 0.2523], ["H", 0.3333, 0.5, 0.2523], ["H", 0.5, 0.8333, 0.2523], ["H", 0.5, 0.3333, 0.2523], ["H", 0.6667, 0.6667, 0.2523], ["H", 0.8333, 0.0, 0.2523], ["H", 0.6667, 0.1667, 0.2523], ["H", 0.8333, 0.5, 0.2523], ["H", 0.0, 0.8333, 0.2523], ["H", 0.0, 0.3333, 0.2523], ["O", 0.8045, 0.1606, 0.6233], ["Hf", 0.1237, 0.0428, 0.8274], ["O", 0.3217, 0.9483, 0.7833], ["O", 0.0101, 0.5103, 0.6238], ["O", 0.0768, 0.4579, 0.8507], ["O", 0.9996, 0.5023, 0.9654], ["O", 0.4168, 0.8616, 0.6669], ["Hf", 0.6411, 0.3057, 0.921], ["O", 0.2912, 0.0828, 0.671], ["Hf", 0.1573, 0.1489, 0.6511], ["O", 0.9401, 0.2844, 0.6746], ["O", 0.825, 0.6788, 0.9639], ["Hf", 0.982, 0.3565, 0.9377], ["O", 0.7486, 0.5106, 0.7343], ["O", 0.329, 0.6646, 0.9651], ["O", 0.8348, 0.5068, 0.6716], ["O", 0.3197, 0.3451, 0.9174], ["Hf", 0.0976, 0.8313, 0.9246], ["O", 0.8073, 0.719, 0.6909], ["Hf", 0.4395, 0.9292, 0.8169], ["O", 0.3284, 0.176, 0.6212], ["O", 0.2395, 0.1499, 0.7929], ["O", 0.7209, 0.9737, 0.6876], ["Hf", 0.9755, 0.5142, 0.8211], ["O", 0.1561, 0.4745, 0.9127], ["Hf", 0.9332, 0.9895, 0.8899], ["O", 0.5823, 0.0845, 0.9104], ["O", 0.6641, 0.8329, 0.9639], ["O", 0.6551, 0.8508, 0.6227], ["O", 0.0077, 0.1898, 0.9156], ["O", 0.5348, 0.3738, 0.668], ["Hf", 0.4206, 0.0251, 0.876], ["O", 0.4882, 0.2485, 0.8869], ["O", 0.5305, 0.6352, 0.6713], ["O", 0.1364, 0.7732, 0.6882], ["O", 0.4353, 0.737, 0.801], ["O", 0.0149, 0.8502, 0.8067], ["O", 0.9512, 0.4382, 0.7186], ["O", 0.308, 0.4297, 0.8642], ["O", 0.2615, 0.8742, 0.9011], ["Y", 0.3157, 0.5979, 0.8384], ["Hf", 0.3484, 0.5114, 0.6524], ["Hf", 0.6787, 0.5789, 0.6583], ["O", 0.6552, 0.3207, 0.9633], ["O", 0.5857, 0.0875, 0.8428], ["O", 0.2085, 0.4422, 0.7981], ["Y", 0.1202, 0.2401, 0.7704], ["O", 0.2949, 0.0175, 0.8421], ["Hf", 0.2127, 0.73, 0.6518], ["O", 0.8845, 0.1541, 0.865], ["O", 0.8311, 0.3176, 0.8046], ["O", 0.1849, 0.3302, 0.6234], ["O", 0.6654, 0.3301, 0.6219], ["O", 0.1775, 0.6894, 0.7459], ["Hf", 0.7845, 0.7026, 0.8328], ["Hf", 0.6238, 0.9741, 0.65], ["O", 0.1253, 0.0213, 0.9122], ["O", 0.2239, 0.4469, 0.7411], ["Hf", 0.0977, 0.3171, 0.8772], ["Hf", 0.2741, 0.6062, 0.771], ["O", 0.1692, 0.6751, 0.8045], ["Hf", 0.8454, 0.9085, 0.7064], ["O", 0.2408, 0.1461, 0.7374], ["O", 0.3828, 0.8213, 0.8534], ["O", 0.1727, 0.8336, 0.6218], ["O", 0.6505, 0.1727, 0.6696], ["O", 0.01, 0.0202, 0.6227], ["O", 0.6012, 0.5908, 0.8543], ["Hf", 0.7091, 0.7015, 0.932], ["O", 0.3287, 0.1709, 0.9649], ["Y", 0.7722, 0.189, 0.7134], ["O", 0.1641, 0.3441, 0.9647], ["Y", 0.3543, 0.7895, 0.7134], ["O", 0.4983, 0.5094, 0.6225], ["O", 0.6493, 0.9891, 0.7983], ["O", 0.8662, 0.5786, 0.8425], ["O", 0.5005, 0.0261, 0.6216], ["O", 0.1581, 0.8348, 0.9641], ["O", 0.5322, 0.3265, 0.7807], ["Hf", 0.1873, 0.9836, 0.7088], ["O", 0.9691, 0.1225, 0.8074], ["O", 0.9159, 0.5769, 0.7822], ["O", 0.8941, 0.8955, 0.8515], ["O", 0.5137, 0.9888, 0.9655], ["O", 0.7424, 0.9062, 0.9123], ["Hf", 0.9199, 0.6094, 0.7104], ["O", 0.2291, 0.3294, 0.6771], ["Hf", 0.3438, 0.5319, 0.9372], ["Hf", 0.0888, 0.7771, 0.7752], ["O", 0.8072, 0.6597, 0.6234], ["O", 0.6376, 0.1998, 0.7474], ["O", 0.6548, 0.5002, 0.9137], ["O", 0.973, 0.191, 0.7276], ["O", 0.8282, 0.168, 0.9634], ["Hf", 0.1033, 0.3778, 0.7055], ["O", 0.839, 0.3553, 0.9121], ["O", 0.506, 0.6296, 0.9103], ["O", 0.8968, 0.7822, 0.9081], ["O", 0.2251, 0.5752, 0.6785], ["O", 0.4625, 0.7341, 0.7466], ["Hf", 0.8468, 0.3521, 0.6483], ["O", 0.0089, 0.0178, 0.9651], ["O", 0.7768, 0.9095, 0.7447], ["O", 0.5001, 0.5251, 0.964], ["O", 0.3652, 0.9929, 0.7253], ["O", 0.3187, 0.6516, 0.6231], ["O", 0.0205, 0.8237, 0.7349], ["Hf", 0.8044, 0.139, 0.8255], ["Hf", 0.4859, 0.1922, 0.651], ["Hf", 0.3905, 0.1386, 0.7627], ["O", 0.1193, 0.1452, 0.8644], ["Hf", 0.6654, 0.0047, 0.939], ["O", 0.0373, 0.0245, 0.6862], ["Hf", 0.7261, 0.3897, 0.7677], ["Hf", 0.6318, 0.8202, 0.7753], ["O", 0.6973, 0.7065, 0.7959], ["Hf", 0.4843, 0.4452, 0.8846], ["Hf", 0.1763, 0.1743, 0.9414]]}, "structure_after_r2scan": {"lattice_angstrom": [[9.228, 5.328, 0.0], [-9.228, 5.328, 0.0], [0.0, 0.0, 46.656]], "sites_fractional": [["Si", 0.0037, 0.5046, 0.5878], ["Si", 0.1672, 0.8351, 0.5873], ["Si", 0.0003, 0.0022, 0.5883], ["Si", 0.1695, 0.332, 0.5883], ["Si", 0.3317, 0.664, 0.5874], ["Si", 0.3319, 0.1692, 0.5859], ["Si", 0.5016, 0.5037, 0.5874], ["Si", 0.6655, 0.8362, 0.588], ["Si", 0.4988, 0.0053, 0.5866], ["Si", 0.6672, 0.3346, 0.5862], ["Si", 0.8296, 0.6678, 0.5892], ["Si", 0.8288, 0.1651, 0.5879], ["C", 0.1679, 0.6683, 0.5739], ["C", 0.332, 0.0023, 0.5736], ["C", 0.1654, 0.1669, 0.5734], ["C", 0.3332, 0.4997, 0.574], ["C", 0.4975, 0.8347, 0.5748], ["C", 0.5008, 0.3361, 0.5739], ["C", 0.6665, 0.6702, 0.5742], ["C", 0.8331, 0.0012, 0.5747], ["C", 0.6665, 0.1683, 0.573], ["C", 0.8351, 0.5029, 0.5747], ["C", 0.9985, 0.8336, 0.5753], ["C", 0.0003, 0.3336, 0.5758], ["Si", 0.1667, 0.6667, 0.5334], ["Si", 0.3329, 0.0002, 0.5332], ["Si", 0.1661, 0.1666, 0.5333], ["Si", 0.3332, 0.4998, 0.5335], ["Si", 0.4993, 0.8333, 0.5338], ["Si", 0.5001, 0.3339, 0.5333], ["Si", 0.6668, 0.6675, 0.5338], ["Si", 0.8334, 0.0001, 0.5338], ["Si", 0.6668, 0.1668, 0.5331], ["Si", 0.8339, 0.5008, 0.5338], ["Si", 0.9993, 0.8332, 0.5341], ["Si", 1.0, 0.333, 0.5342], ["C", 0.1667, 0.5, 0.52], ["C", 0.3333, 0.8333, 0.52], ["C", 0.1667, 1.0, 0.52], ["C", 0.3333, 0.3333, 0.52], ["C", 0.5, 0.6667, 0.52], ["C", 0.5, 0.1667, 0.52], ["C", 0.6667, 0.5, 0.52], ["C", 0.8333, 0.8333, 0.52], ["C", 0.6667, 1.0, 0.52], ["C", 0.8333, 0.3333, 0.52], ["C", 0.0, 0.6667, 0.52], ["C", 0.0, 0.1667, 0.52], ["Si", 0.1667, 0.5, 0.4794], ["Si", 0.3333, 0.8333, 0.4794], ["Si", 0.1667, 1.0, 0.4794], ["Si", 0.3333, 0.3333, 0.4794], ["Si", 0.5, 0.6667, 0.4794], ["Si", 0.5, 0.1667, 0.4794], ["Si", 0.6667, 0.5, 0.4794], ["Si", 0.8333, 0.8333, 0.4794], ["Si", 0.6667, 1.0, 0.4794], ["Si", 0.8333, 0.3333, 0.4794], ["Si", 0.0, 0.6667, 0.4794], ["Si", 0.0, 0.1667, 0.4794], ["C", 0.1667, 0.6667, 0.4659], ["C", 0.3333, 0.0, 0.4659], ["C", 0.1667, 0.1667, 0.4659], ["C", 0.3333, 0.5, 0.4659], ["C", 0.5, 0.8333, 0.4659], ["C", 0.5, 0.3333, 0.4659], ["C", 0.6667, 0.6667, 0.4659], ["C", 0.8333, 0.0, 0.4659], ["C", 0.6667, 0.1667, 0.4659], ["C", 0.8333, 0.5, 0.4659], ["C", 0.0, 0.8333, 0.4659], ["C", 0.0, 0.3333, 0.4659], ["Si", 0.1667, 0.6667, 0.4255], ["Si", 0.3333, 0.0, 0.4255], ["Si", 0.1667, 0.1667, 0.4255], ["Si", 0.3333, 0.5, 0.4255], ["Si", 0.5, 0.8333, 0.4255], ["Si", 0.5, 0.3333, 0.4255], ["Si", 0.6667, 0.6667, 0.4255], ["Si", 0.8333, 0.0, 0.4255], ["Si", 0.6667, 0.1667, 0.4255], ["Si", 0.8333, 0.5, 0.4255], ["Si", 0.0, 0.8333, 0.4255], ["Si", 0.0, 0.3333, 0.4255], ["C", 1.0, 0.5, 0.4121], ["C", 0.1667, 0.8333, 0.4121], ["C", 0.0, 0.0, 0.4121], ["C", 0.1667, 0.3333, 0.4121], ["C", 0.3333, 0.6667, 0.4121], ["C", 0.3333, 0.1667, 0.4121], ["C", 0.5, 0.5, 0.4121], ["C", 0.6667, 0.8333, 0.4121], ["C", 0.5, 1.0, 0.4121], ["C", 0.6667, 0.3333, 0.4121], ["C", 0.8333, 0.6667, 0.4121], ["C", 0.8333, 0.1667, 0.4121], ["Si", 1.0, 0.5, 0.3715], ["Si", 0.1667, 0.8333, 0.3715], ["Si", 0.0, 0.0, 0.3715], ["Si", 0.1667, 0.3333, 0.3715], ["Si", 0.3333, 0.6667, 0.3715], ["Si", 0.3333, 0.1667, 0.3715], ["Si", 0.5, 0.5, 0.3715], ["Si", 0.6667, 0.8333, 0.3715], ["Si", 0.5, 1.0, 0.3715], ["Si", 0.6667, 0.3333, 0.3715], ["Si", 0.8333, 0.6667, 0.3715], ["Si", 0.8333, 0.1667, 0.3715], ["C", 0.1667, 0.6667, 0.358], ["C", 0.3333, 0.0, 0.358], ["C", 0.1667, 0.1667, 0.358], ["C", 0.3333, 0.5, 0.358], ["C", 0.5, 0.8333, 0.358], ["C", 0.5, 0.3333, 0.358], ["C", 0.6667, 0.6667, 0.358], ["C", 0.8333, 0.0, 0.358], ["C", 0.6667, 0.1667, 0.358], ["C", 0.8333, 0.5, 0.358], ["C", 0.0, 0.8333, 0.358], ["C", 0.0, 0.3333, 0.358], ["H", 0.1667, 0.6667, 0.3351], ["H", 0.3333, 0.0, 0.3351], ["H", 0.1667, 0.1667, 0.3351], ["H", 0.3333, 0.5, 0.3351], ["H", 0.5, 0.8333, 0.3351], ["H", 0.5, 0.3333, 0.3351], ["H", 0.6667, 0.6667, 0.3351], ["H", 0.8333, 0.0, 0.3351], ["H", 0.6667, 0.1667, 0.3351], ["H", 0.8333, 0.5, 0.3351], ["H", 0.0, 0.8333, 0.3351], ["H", 0.0, 0.3333, 0.3351], ["Si", 0.0001, 0.5001, 0.9998], ["Si", 0.1656, 0.8321, 0.999], ["Si", 0.0001, 0.9992, 0.0003], ["Si", 0.1677, 0.3327, 0.0011], ["Si", 0.3323, 0.6647, 0.9994], ["Si", 0.3359, 0.1654, 0.0002], ["Si", 0.5009, 0.5004, 0.9994], ["Si", 0.6644, 0.8272, 0.0002], ["Si", 0.5021, 0.9951, 0.9999], ["Si", 0.665, 0.3291, 0.9987], ["Si", 0.8328, 0.666, 0.9994], ["Si", 0.8317, 0.1635, 0.0004], ["C", 0.1665, 0.6662, 0.0129], ["C", 0.3348, 0.9976, 0.0125], ["C", 0.168, 0.1662, 0.0138], ["C", 0.3334, 0.4988, 0.0134], ["C", 0.4991, 0.8287, 0.0136], ["C", 0.5014, 0.3335, 0.0127], ["C", 0.6667, 0.6643, 0.0136], ["C", 0.8313, 0.9971, 0.0131], ["C", 0.6668, 0.1649, 0.0133], ["C", 0.8322, 0.498, 0.0123], ["C", 0.9998, 0.8322, 0.0131], ["C", 0.9992, 0.3313, 0.013], ["Si", 0.1667, 0.6669, 0.0536], ["Si", 0.3335, 0.9993, 0.0535], ["Si", 0.1671, 0.1667, 0.054], ["Si", 0.3336, 0.4998, 0.0539], ["Si", 0.4996, 0.8322, 0.0539], ["Si", 0.5005, 0.3337, 0.0535], ["Si", 0.6665, 0.6661, 0.0539], ["Si", 0.8326, 0.9993, 0.0538], ["Si", 0.6667, 0.1664, 0.0538], ["Si", 0.8328, 0.4996, 0.0533], ["Si", 0.9999, 0.833, 0.0536], ["Si", 0.9996, 0.3328, 0.0539], ["C", 0.1667, 0.5, 0.0673], ["C", 0.3333, 0.8333, 0.0673], ["C", 0.1667, 1.0, 0.0673], ["C", 0.3333, 0.3333, 0.0673], ["C", 0.5, 0.6667, 0.0673], ["C", 0.5, 0.1667, 0.0673], ["C", 0.6667, 0.5, 0.0673], ["C", 0.8333, 0.8333, 0.0673], ["C", 0.6667, 1.0, 0.0673], ["C", 0.8333, 0.3333, 0.0673], ["C", 0.0, 0.6667, 0.0673], ["C", 0.0, 0.1667, 0.0673], ["Si", 0.1667, 0.5, 0.1079], ["Si", 0.3333, 0.8333, 0.1079], ["Si", 0.1667, 1.0, 0.1079], ["Si", 0.3333, 0.3333, 0.1079], ["Si", 0.5, 0.6667, 0.1079], ["Si", 0.5, 0.1667, 0.1079], ["Si", 0.6667, 0.5, 0.1079], ["Si", 0.8333, 0.8333, 0.1079], ["Si", 0.6667, 1.0, 0.1079], ["Si", 0.8333, 0.3333, 0.1079], ["Si", 0.0, 0.6667, 0.1079], ["Si", 0.0, 0.1667, 0.1079], ["C", 0.1667, 0.6667, 0.1215], ["C", 0.3333, 0.0, 0.1215], ["C", 0.1667, 0.1667, 0.1215], ["C", 0.3333, 0.5, 0.1215], ["C", 0.5, 0.8333, 0.1215], ["C", 0.5, 0.3333, 0.1215], ["C", 0.6667, 0.6667, 0.1215], ["C", 0.8333, 0.0, 0.1215], ["C", 0.6667, 0.1667, 0.1215], ["C", 0.8333, 0.5, 0.1215], ["C", 0.0, 0.8333, 0.1215], ["C", 0.0, 0.3333, 0.1215], ["Si", 0.1667, 0.6667, 0.1619], ["Si", 0.3333, 0.0, 0.1619], ["Si", 0.1667, 0.1667, 0.1619], ["Si", 0.3333, 0.5, 0.1619], ["Si", 0.5, 0.8333, 0.1619], ["Si", 0.5, 0.3333, 0.1619], ["Si", 0.6667, 0.6667, 0.1619], ["Si", 0.8333, 0.0, 0.1619], ["Si", 0.6667, 0.1667, 0.1619], ["Si", 0.8333, 0.5, 0.1619], ["Si", 0.0, 0.8333, 0.1619], ["Si", 0.0, 0.3333, 0.1619], ["C", 1.0, 0.5, 0.1753], ["C", 0.1667, 0.8333, 0.1753], ["C", 0.0, 0.0, 0.1753], ["C", 0.1667, 0.3333, 0.1753], ["C", 0.3333, 0.6667, 0.1753], ["C", 0.3333, 0.1667, 0.1753], ["C", 0.5, 0.5, 0.1753], ["C", 0.6667, 0.8333, 0.1753], ["C", 0.5, 1.0, 0.1753], ["C", 0.6667, 0.3333, 0.1753], ["C", 0.8333, 0.6667, 0.1753], ["C", 0.8333, 0.1667, 0.1753], ["Si", 1.0, 0.5, 0.2159], ["Si", 0.1667, 0.8333, 0.2159], ["Si", 0.0, 0.0, 0.2159], ["Si", 0.1667, 0.3333, 0.2159], ["Si", 0.3333, 0.6667, 0.2159], ["Si", 0.3333, 0.1667, 0.2159], ["Si", 0.5, 0.5, 0.2159], ["Si", 0.6667, 0.8333, 0.2159], ["Si", 0.5, 1.0, 0.2159], ["Si", 0.6667, 0.3333, 0.2159], ["Si", 0.8333, 0.6667, 0.2159], ["Si", 0.8333, 0.1667, 0.2159], ["C", 0.1667, 0.6667, 0.2294], ["C", 0.3333, 0.0, 0.2294], ["C", 0.1667, 0.1667, 0.2294], ["C", 0.3333, 0.5, 0.2294], ["C", 0.5, 0.8333, 0.2294], ["C", 0.5, 0.3333, 0.2294], ["C", 0.6667, 0.6667, 0.2294], ["C", 0.8333, 0.0, 0.2294], ["C", 0.6667, 0.1667, 0.2294], ["C", 0.8333, 0.5, 0.2294], ["C", 0.0, 0.8333, 0.2294], ["C", 0.0, 0.3333, 0.2294], ["H", 0.1667, 0.6667, 0.2523], ["H", 0.3333, 0.0, 0.2523], ["H", 0.1667, 0.1667, 0.2523], ["H", 0.3333, 0.5, 0.2523], ["H", 0.5, 0.8333, 0.2523], ["H", 0.5, 0.3333, 0.2523], ["H", 0.6667, 0.6667, 0.2523], ["H", 0.8333, 0.0, 0.2523], ["H", 0.6667, 0.1667, 0.2523], ["H", 0.8333, 0.5, 0.2523], ["H", 0.0, 0.8333, 0.2523], ["H", 0.0, 0.3333, 0.2523], ["O", 0.8066, 0.1606, 0.6233], ["Hf", 0.1355, 0.0212, 0.8279], ["O", 0.3486, 0.9353, 0.7838], ["O", 0.0127, 0.5115, 0.6238], ["O", 0.088, 0.4296, 0.8493], ["O", 0.002, 0.4921, 0.9648], ["O", 0.4192, 0.8561, 0.6661], ["Hf", 0.6424, 0.2852, 0.9219], ["O", 0.3013, 0.0789, 0.6716], ["Hf", 0.1618, 0.1401, 0.6515], ["O", 0.9419, 0.2876, 0.6739], ["O", 0.8268, 0.6712, 0.9645], ["Hf", 0.9876, 0.3451, 0.9376], ["O", 0.7501, 0.5026, 0.7351], ["O", 0.3317, 0.6549, 0.9644], ["O", 0.8301, 0.5005, 0.6722], ["O", 0.3162, 0.3293, 0.9162], ["Hf", 0.1012, 0.8103, 0.924], ["O", 0.8149, 0.7261, 0.692], ["Hf", 0.4648, 0.9066, 0.8161], ["O", 0.3313, 0.1737, 0.6215], ["O", 0.2511, 0.1261, 0.7931], ["O", 0.7073, 0.9669, 0.69], ["Hf", 0.9922, 0.4916, 0.8197], ["O", 0.1601, 0.4619, 0.9121], ["Hf", 0.939, 0.9714, 0.8898], ["O", 0.5878, 0.0654, 0.9102], ["O", 0.6646, 0.8221, 0.9643], ["O", 0.6589, 0.8502, 0.6231], ["O", 0.0116, 0.1747, 0.9157], ["O", 0.5349, 0.3774, 0.6675], ["Hf", 0.4305, 0.0044, 0.8755], ["O", 0.4933, 0.2293, 0.8875], ["O", 0.5316, 0.6361, 0.6721], ["O", 0.1314, 0.7604, 0.6872], ["O", 0.4589, 0.713, 0.8006], ["O", 0.0389, 0.826, 0.8077], ["O", 0.9574, 0.4365, 0.719], ["O", 0.3218, 0.411, 0.8632], ["O", 0.2679, 0.8578, 0.9006], ["Y", 0.3262, 0.5743, 0.837], ["Hf", 0.3517, 0.5043, 0.6522], ["Hf", 0.6841, 0.585, 0.659], ["O", 0.6574, 0.312, 0.9639], ["O", 0.6023, 0.0669, 0.8419], ["O", 0.2308, 0.4194, 0.7971], ["Y", 0.1332, 0.216, 0.7704], ["O", 0.3053, 0.0028, 0.8433], ["Hf", 0.2142, 0.7235, 0.6517], ["O", 0.8955, 0.1291, 0.8652], ["O", 0.8437, 0.2967, 0.8043], ["O", 0.1886, 0.3271, 0.6235], ["O", 0.6678, 0.33, 0.6217], ["O", 0.2163, 0.6815, 0.7459], ["Hf", 0.8043, 0.6787, 0.8339], ["Hf", 0.6257, 0.9741, 0.6497], ["O", 0.1256, 0.0002, 0.9136], ["O", 0.2246, 0.418, 0.7404], ["Hf", 0.1141, 0.2985, 0.8778], ["Hf", 0.2997, 0.584, 0.7695], ["O", 0.1907, 0.6487, 0.8035], ["Hf", 0.8556, 0.9247, 0.7068], ["O", 0.2514, 0.1259, 0.738], ["O", 0.3964, 0.8009, 0.8524], ["O", 0.1789, 0.8322, 0.6222], ["O", 0.653, 0.1736, 0.6693], ["O", 0.0122, 0.0172, 0.6232], ["O", 0.623, 0.5691, 0.8556], ["Hf", 0.7122, 0.6853, 0.9321], ["O", 0.3322, 0.1662, 0.9653], ["Y", 0.7716, 0.194, 0.7118], ["O", 0.1679, 0.3351, 0.9645], ["Y", 0.388, 0.7778, 0.7122], ["O", 0.5029, 0.5112, 0.6225], ["O", 0.6746, 0.961, 0.7991], ["O", 0.8863, 0.5548, 0.8425], ["O", 0.5041, 0.0254, 0.6218], ["O", 0.1597, 0.8298, 0.9639], ["O", 0.5397, 0.3155, 0.7814], ["Hf", 0.2, 0.9665, 0.7086], ["O", 0.9874, 0.1049, 0.8079], ["O", 0.9373, 0.5588, 0.7811], ["O", 0.911, 0.8735, 0.8517], ["O", 0.5236, 0.9871, 0.9655], ["O", 0.7507, 0.8906, 0.9129], ["Hf", 0.9198, 0.6071, 0.7104], ["O", 0.2287, 0.3205, 0.6769], ["Hf", 0.3472, 0.5199, 0.9371], ["Hf", 0.1145, 0.7584, 0.7753], ["O", 0.8108, 0.6603, 0.6238], ["O", 0.6439, 0.1928, 0.7485], ["O", 0.6567, 0.4801, 0.9153], ["O", 0.9628, 0.169, 0.7234], ["O", 0.8319, 0.1598, 0.9635], ["Hf", 0.1045, 0.3709, 0.7049], ["O", 0.84, 0.3385, 0.9126], ["O", 0.5106, 0.6126, 0.91], ["O", 0.8998, 0.7594, 0.908], ["O", 0.2336, 0.5708, 0.6795], ["O", 0.4912, 0.7101, 0.7458], ["Hf", 0.8485, 0.3535, 0.6473], ["O", 0.0086, 0.0138, 0.9657], ["O", 0.8113, 0.8947, 0.7471], ["O", 0.5015, 0.5151, 0.9641], ["O", 0.3796, 0.9758, 0.7242], ["O", 0.3193, 0.6448, 0.6232], ["O", 0.044, 0.8033, 0.7368], ["Hf", 0.8212, 0.1211, 0.8255], ["Hf", 0.4906, 0.1955, 0.6508], ["Hf", 0.406, 0.124, 0.7631], ["O", 0.1307, 0.1248, 0.8653], ["Hf", 0.673, 0.9913, 0.9397], ["O", 0.0486, 0.0143, 0.6867], ["Hf", 0.7344, 0.3847, 0.7682], ["Hf", 0.6564, 0.7926, 0.7754], ["O", 0.7181, 0.6765, 0.7963], ["Hf", 0.4932, 0.4261, 0.8852], ["Hf", 0.1768, 0.1589, 0.9415]]}, "definitions": "The barrier for holes is the channel's valence edge less the insulator's, and that for electrons is the insulator's conduction edge less the channel's. By our own rule, the glass's valence edge passes over one filled level for every 20 anions, which in oxides usually puts it 0.2 to 0.7 eV under the highest, and with nitrogen can put it further. Its conduction edge passes over up to as many empty levels that are spread over fewer than ten atoms.", "run_times": ["r²SCAN and HSE06 on the channel's crystal (8 atoms): 8 s on 16 vCPUs (Intel Xeon).", "melt, quench and vibrations of the glass with PET-MAD, 6 runs (106 atoms): 2,317 to 2,906 s each on 4 vCPUs (AMD EPYC).", "r²SCAN relaxation of the glass in the DFT code, 6 runs (106 atoms): 122 to 735 s each on 16 vCPUs (AMD EPYC, Intel Xeon).", "levels of the glass in the DFT code, once with HSE06 and twice with dielectric-dependent PBE0, 6 runs (106 atoms): 489 to 1,132 s each on 16 vCPUs (AMD EPYC, Intel Xeon).", "melt and quench of the insulator on the channel with PET-MAD, 10 runs (286 atoms): 1,287 to 5,938 s each on 16 vCPUs (AMD EPYC).", "r²SCAN relaxation of the stack in the DFT code, 10 runs (382 atoms): 294 to 981 s each on 16 vCPUs (AMD EPYC, Intel Xeon)."]}